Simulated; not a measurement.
{"formula": "Cu2CdSiTe4", "space_group": "I-42m", "property": "band gap", "method": {"name": "HSE06, without phonons or spin–orbit coupling, but for the values that name the coupling", "program": "dft", "known_error": "In our tests on 80 compounds of Cu or Ag, HSE06 missed the measured gap by 0.35 eV on average, and was usually too narrow."}, "notes": ["The change that spin–orbit coupling makes to the gap is from HSE06 made self-consistent with it.", "Coordinates of k are in the reciprocal axes of the conventional cell."], "structure": {"cell": {"a": 6.117, "c": 11.784}, "sites": [["Cu", "4d", 0, 0.5, 0.25], ["Cd", "2a", 0, 0, 0], ["Si", "2b", 0, 0, 0.5], ["Te", "8i", 0.2299, 0.2299, 0.3651]], "relaxed_in": "r²SCAN+rVV10", "starting_structure": "a calculated one from the Materials Project"}, "values": {"band_gap_eV": 1.29, "gap_type": "indirect, but nearly direct", "valence_top_at": "Γ", "conduction_bottom_at": "zone-boundary point k = (0.5, 0.5, 0)", "least_direct_gap_eV": 1.32, "least_direct_gap_at": "Γ", "band_gap_with_spin_orbit_eV": 1.07, "least_direct_gap_with_spin_orbit_eV": 1.1}, "ground_state": {"method": "r²SCAN+rVV10", "program": "dft", "energy_above_hull_meV_per_atom": 6, "band_gap_eV": 0.75, "band_gap_with_spin_orbit_eV": 0.58, "magnetic_order": "none"}, "run_times": {"this_property": ["HSE06 single point with band energies, 2 runs (8 atoms): 13 s (16 k-points, bands at 1 k-point) and 56 s (75 k-points, bands at 3 k-points) on 16 vCPUs (AMD EPYC).", "HSE06+SOC single point with band energies (8 atoms, 16 k-points, bands at 1 k-point): 2.1 min on 16 vCPUs (Intel Xeon).", "Together these used 51 vCPU-minutes."]}}